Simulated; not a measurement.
{"formula": "Y3BiSe6", "space_group": "P2_1/m", "property": "band gap", "method": {"name": "HSE06, without phonons or spin–orbit coupling, but for the values that name the coupling", "program": "dft", "known_error": "In our tests on 56 compounds of Tl, Pb or Bi, HSE06 without spin–orbit coupling missed the measured gap by 0.5 eV on average, and was usually too wide."}, "notes": ["HSE06's band edges were sought on its k-mesh, at points where the ground state's bands lie at or near their edges, and where its own levels pointed to a narrower gap. So a place that symmetry doesn't fix is usually taken from those bands, and is only rough.", "The change that spin–orbit coupling makes to the gap is from HSE06 made self-consistent with it.", "HSE06's band edges weren't searched for again with the coupling, so its gap with that may really be narrower.", "In our tests on 16 gaps under 4 eV, HSE06 with the coupling was 0.2 eV narrower than measured on average, and it can be 1 eV narrower in an ionic crystal.", "Coordinates of k are in the reciprocal axes of the conventional cell."], "caution": "The crystal's structure or ground state is in some doubt; see the notes after the results.", "structure": {"cell": {"a": 11.653, "b": 4.136, "c": 11.834, "beta": 109.4}, "sites": [["Y", "2e", 0.0693, 0.25, 0.1656], ["Y", "2e", 0.3404, 0.25, 0.9199], ["Y", "2e", 0.8298, 0.25, 0.505], ["Bi", "2e", 0.478, 0.25, 0.3141], ["Se", "2e", 0.0141, 0.25, 0.3814], ["Se", "2e", 0.1053, 0.25, 0.9371], ["Se", "2e", 0.3841, 0.25, 0.5297], ["Se", "2e", 0.5808, 0.25, 0.9068], ["Se", "2e", 0.6983, 0.25, 0.2542], ["Se", "2e", 0.764, 0.25, 0.7217]], "relaxed_in": "r²SCAN+rVV10", "starting_structure": "a calculated one from the Alexandria database"}, "values": {"band_gap_eV": 2.15, "gap_type": "indirect, but nearly direct", "valence_top_at": "zone-boundary point k = (0.5, 0, 0)", "conduction_bottom_at": "near k = (0.2, 0, 0.01)", "least_direct_gap_eV": 2.16, "least_direct_gap_at": "near k = (0.33, 0, 0)", "band_gap_with_spin_orbit_eV": 1.48, "gap_type_with_spin_orbit": "indirect", "least_direct_gap_with_spin_orbit_eV": 1.52}, "ground_state": {"method": "r²SCAN+rVV10", "program": "dft", "energy_above_hull_meV_per_atom": 29, "band_gap_eV": 1.78, "band_gap_with_spin_orbit_eV": 1.18, "magnetic_order": "none"}, "notes_on_the_results": {"notes": ["At their nearest, the two edges' k-points lie 0.17 Å⁻¹ apart.", "The remaining notes are on the crystal's structure and ground state.", "The ground state's band edges weren't searched for again with spin–orbit coupling, so its gap with that may be too wide."]}, "run_times": {"this_property": ["HSE06 single point with band energies, 2 runs (20 atoms): 28 s (12 k-points, bands at 4 k-points) and 44 s (18 k-points, bands at 8 k-points) on 16 vCPUs (AMD EPYC).", "HSE06+SOC single point with band energies (20 atoms, 12 k-points, bands at 4 k-points): 2.1 min on 32 vCPUs (AMD EPYC).", "Together these used 85 vCPU-minutes."]}}